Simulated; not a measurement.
{"material": "amorphous SiO₂/largely crystalline HfO₂ with an oxide layer of Ba, at 3.6×10¹⁴ cations/cm²", "family": "thinner and thicker dipole layers between amorphous silica and largely crystalline hafnia", "design": {"dopant": "Ba", "codopant": null, "share": 50, "cations": 4}, "added_cations_1e14_per_cm2": {"Ba": 3.63}, "method": "Learned potentials made this structure. NEP89 quenched the two films, and PET-MAD relaxed them, and then, with every mass set to 25 u, melted the middle of the stack at 5000 K, held it at 3200 K for 4.5 ps, cooled it to 1400 K in 9 ps and then to 100 K, and relaxed it. r²SCAN at 500 eV (PAW, Γ point, dipole correction) then relaxed it for up to 12 steps, towards 0.12 eV/Å. Atoms tagged 0 stayed where the potentials put them, and those tagged 2 moved as one body. The undoped stacks' and crystalline oxides' values were calculated beforehand in the DFT code, with the same PAW files. A threshold shift is the vacuum step of a blank, which is the same stack with a layer of HfO₂, less this stack's. The blank's layer has as many cations as this one. What HSE06 adds to the blank is taken from a blank with eight. No cell was tested for whether bonds still join the silica to the hafnia.", "check_against_measurements": "At this dose the method failed its check. With La, Al and Y, mean shifts from the blank were 0.165 V off, where predicting no shift gives 0.166, though the three came out in the measured order. From the stack with no layer, which wasn't the check's zero, they were 0.05 V off. The measured values were interpolated or scaled from other doses, and the other elements and quantities are unchecked at this one. No measured shift was compared for Ba.", "limits": "There is no silicon channel, gate metal or fixed charge, and the layer was put at the interface by hand. The potentials have no explicit long-range electrostatics. PET-MAD's energies favour large dipoles more than r²SCAN's do, so it probably exaggerates differences between layers. The slab's free faces can set its gap. The melt's height is fixed by an assumed volume for each oxide, which the added thickness mostly repeats.", "note": "This is one small glass. Its step scatters from glass to glass by 0.6 to 1.2 V, depending on the layer, so only the mean of many is a prediction. A state's shares are as the DFT code divides it among the atoms, and another division would give other shares.", "zero_of_the_shifts": "The blank only adds HfO₂ to HfO₂, which should shift nothing, yet its vacuum step lies 0.21 ± 0.05 V from that of the stack with no layer, for an unknown cause. So the zero of these shifts is unsure by about that much, and those from the blank were mostly more negative than the measured ones.", "threshold_shift_of_all_cells_V": {"mean": -0.871, "standard_error": 0.087, "cells": 127, "mean_from_the_stack_with_no_layer": -0.658}, "r2SCAN": {"vacuum_step_hafnia_less_silica_eV": 0.903, "slab_gap_eV": 3.272, "highest_filled_state_shares": {"O": 0.93, "Si": 0.0, "Hf": 0.04, "Ba": 0.03}, "lowest_empty_state_shares": {"O": 0.72, "Si": 0.25, "Hf": 0.0, "Ba": 0.03}, "threshold_shift_V": -2.3, "largest_force_left_eV_per_angstrom": 0.207, "dopants": {"Ba": {"effective_coordination_number": 5.33, "oxygen_bond_angstrom": 2.709, "share_of_its_oxygens_on_Si": 0.47, "share_of_its_oxygens_on_Hf": 0.68}}, "Si_O_Si_bridges": 46, "oxygens_on_one_Si": 5, "O_O_bonds": 0}, "structure_from_the_learned_potentials": {"cell_angstrom": [10.5, 10.5, 28.0], "elements": "O Si Si Si O O O Si O O O Si Si O Si O Si Si Si O Si O O Si O O O Si Si O O O O O Si O O Si O O Si O O O O Si O O Si O O O O Si O Si O O O Si Si O O Si O O O O O O O O O O O O O O O Hf O O O Hf O O O Hf O O Hf O Hf O O O O Hf O O O Hf O O Hf O O Hf Hf Hf O O O Hf O Hf O O O O O Hf Hf Hf Hf O O O Hf Hf O O Hf O O O Hf Hf Hf O Hf O O O Ba O Ba Ba Ba O O O", "tags": "00111100000110111001000110100110001110100111110011010100111110001101111012212111111212121221211121122221122121122121221212122111122212221121222111111111", "positions_angstrom": [[3.377, 3.662, 5.828], [4.443, 4.417, 6.811], [7.181, 6.584, 8.97], [3.369, 9.741, 14.872], [7.696, 7.06, 12.146], [1.561, 7.161, 12.614], [4.053, 10.207, 8.276], [3.452, 9.07, 7.273], [10.32, 10.194, 5.641], [0.429, 7.787, 6.924], [9.6, 4.135, 7.139], [2.99, 10.439, 11.9], [4.758, 0.416, 9.547], [0.727, 4.237, 5.184], [4.593, 4.599, 12.653], [3.631, 10.23, 13.315], [0.979, 8.082, 11.394], [1.226, 7.245, 8.273], [0.24, 4.218, 8.258], [3.821, 5.977, 13.06], [5.361, 7.169, 6.756], [0.87, 9.965, 8.096], [9.397, 2.346, 5.15], [8.399, 8.207, 11.191], [0.768, 1.28, 9.903], [4.699, 8.564, 6.369], [8.263, 1.929, 10.852], [9.644, 3.925, 5.552], [10.428, 0.563, 8.771], [1.736, 9.497, 11.517], [9.052, 10.452, 9.357], [4.219, 6.012, 6.689], [7.773, 5.666, 7.783], [6.551, 6.678, 5.764], [1.385, 2.285, 10.987], [4.287, 1.934, 9.732], [9.932, 3.765, 9.6], [0.819, 9.331, 6.596], [1.975, 10.451, 15.328], [2.749, 7.837, 8.111], [1.814, 3.294, 6.03], [8.227, 7.652, 9.66], [4.274, 3.404, 13.644], [2.385, 1.466, 11.942], [6.207, 4.981, 12.781], [2.612, 6.714, 13.877], [6.019, 4.172, 6.419], [0.948, 5.666, 8.369], [7.822, 0.43, 10.295], [6.395, 0.454, 9.53], [9.992, 1.498, 7.518], [9.903, 8.322, 11.78], [1.41, 1.772, 5.62], [3.786, 3.456, 9.818], [2.364, 9.515, 6.145], [7.235, 5.285, 6.274], [3.175, 8.096, 14.583], [2.196, 3.459, 10.234], [0.906, 7.633, 9.848], [9.279, 3.23, 10.991], [7.298, 5.511, 11.727], [4.112, 3.984, 8.336], [5.928, 7.349, 8.284], [10.37, 1.303, 5.936], [6.756, 5.607, 10.2], [0.115, 2.83, 11.867], [1.483, 3.366, 7.628], [7.722, 9.689, 11.381], [4.194, 10.161, 10.854], [8.523, 4.435, 11.758], [4.445, 4.268, 11.048], [8.346, 4.826, 5.157], [4.825, 10.246, 15.436], [3.357, 5.295, 21.032], [10.356, 0.044, 21.029], [8.593, 1.474, 19.11], [6.855, 7.823, 20.842], [1.582, 3.957, 18.846], [10.476, 4.284, 16.925], [3.348, 8.023, 18.763], [5.104, 6.627, 19.24], [1.612, 1.429, 19.153], [3.322, 1.488, 17.167], [10.356, 3.821, 22.418], [1.605, 9.196, 19.044], [8.605, 2.528, 22.789], [8.526, 3.955, 18.537], [1.606, 1.158, 21.312], [3.35, 4.164, 17.032], [5.105, 7.78, 22.797], [3.357, 3.82, 22.415], [8.48, 10.01, 15.342], [5.108, 1.157, 21.312], [0.014, 6.808, 17.198], [1.636, 6.636, 19.164], [6.827, 1.365, 17.126], [3.355, 2.569, 20.828], [8.61, 0.049, 17.24], [5.09, 1.401, 19.137], [1.61, 4.968, 22.849], [3.356, 0.042, 21.026], [8.606, 6.413, 21.329], [1.605, 2.527, 22.782], [6.483, 4.015, 16.838], [1.671, 5.468, 17.422], [8.606, 10.224, 22.846], [10.357, 5.297, 21.036], [6.855, 8.006, 18.744], [10.355, 9.077, 22.424], [1.616, 0.123, 17.524], [3.448, 6.657, 17.259], [5.106, 2.526, 22.784], [10.349, 2.573, 20.831], [8.771, 5.608, 17.147], [5.107, 4.967, 22.847], [10.363, 8.107, 18.761], [10.347, 7.824, 20.843], [8.603, 7.781, 22.804], [6.697, 6.623, 17.242], [6.855, 2.571, 20.829], [5.086, 3.922, 19.022], [8.606, 1.16, 21.314], [6.86, 2.774, 18.615], [5.108, 6.409, 21.325], [6.858, 3.82, 22.417], [8.605, 9.188, 18.835], [5.084, 9.142, 19.053], [10.399, 1.473, 17.11], [5.06, 0.038, 17.556], [3.356, 9.076, 22.421], [6.858, 5.296, 21.034], [1.607, 10.223, 22.843], [10.282, 2.846, 18.581], [5.105, 10.222, 22.844], [1.603, 7.781, 22.796], [8.608, 4.969, 22.85], [5.073, 5.336, 17.612], [3.315, 2.803, 18.702], [6.856, 9.075, 22.423], [10.456, 9.445, 17.162], [1.606, 6.41, 21.326], [6.857, 0.042, 21.029], [3.354, 7.82, 20.84], [8.644, 6.668, 19.063], [6.379, 2.38, 14.874], [3.317, 9.404, 17.26], [10.348, 8.204, 14.918], [6.67, 8.138, 14.954], [2.084, 2.827, 15.012], [8.572, 6.382, 15.368], [1.848, 5.814, 14.956], [6.733, 9.356, 17.215]]}, "structure_after_r2SCAN": {"cell_angstrom": [10.5, 10.5, 28.0], "elements": "O Si Si Si O O O Si O O O Si Si O Si O Si Si Si O Si O O Si O O O Si Si O O O O O Si O O Si O O Si O O O O Si O O Si O O O O Si O Si O O O Si Si O O Si O O O O O O O O O O O O O O O Hf O O O Hf O O O Hf O O Hf O Hf O O O O Hf O O O Hf O O Hf O O Hf Hf Hf O O O Hf O Hf O O O O O Hf Hf Hf Hf O O O Hf Hf O O Hf O O O Hf Hf Hf O Hf O O O Ba O Ba Ba Ba O O O", "tags": "00111100000110111001000110100110001110100111110011010100111110001101111012212111111212121221211121122221122121122121221212122111122212221121222111111111", "positions_angstrom": [[3.377, 3.662, 5.828], [4.443, 4.417, 6.811], [7.185, 6.592, 8.973], [3.178, 9.451, 14.916], [7.717, 7.082, 12.114], [1.529, 7.105, 12.464], [4.053, 10.207, 8.276], [3.452, 9.07, 7.273], [10.32, 10.194, 5.641], [0.429, 7.787, 6.924], [9.6, 4.135, 7.139], [2.963, 10.328, 11.861], [4.768, 0.402, 9.552], [0.727, 4.237, 5.184], [4.628, 4.449, 12.615], [3.42, 9.892, 13.267], [0.952, 8.079, 11.316], [1.226, 7.245, 8.273], [0.24, 4.218, 8.258], [3.661, 5.684, 13.027], [5.361, 7.169, 6.756], [0.87, 9.965, 8.096], [9.397, 2.346, 5.15], [8.389, 8.237, 11.158], [0.776, 1.301, 9.87], [4.699, 8.564, 6.369], [8.268, 1.933, 10.856], [9.644, 3.925, 5.552], [10.428, 0.563, 8.771], [1.735, 9.474, 11.25], [9.047, 10.463, 9.34], [4.219, 6.012, 6.689], [7.773, 5.666, 7.783], [6.551, 6.678, 5.764], [1.403, 2.252, 10.992], [4.265, 1.905, 9.678], [9.929, 3.76, 9.588], [0.819, 9.331, 6.596], [1.708, 10.198, 15.068], [2.749, 7.837, 8.111], [1.814, 3.294, 6.03], [8.214, 7.688, 9.624], [4.429, 3.141, 13.475], [2.38, 1.381, 11.922], [6.167, 5.056, 12.758], [2.474, 6.52, 13.768], [6.019, 4.172, 6.419], [0.948, 5.666, 8.369], [7.821, 0.445, 10.278], [6.402, 0.468, 9.499], [9.992, 1.498, 7.518], [9.892, 8.382, 11.715], [1.41, 1.772, 5.62], [3.799, 3.427, 9.811], [2.364, 9.515, 6.145], [7.235, 5.285, 6.274], [3.154, 7.809, 14.48], [2.218, 3.441, 10.261], [0.797, 7.614, 9.786], [9.29, 3.238, 10.992], [7.298, 5.527, 11.736], [4.112, 3.984, 8.336], [5.928, 7.349, 8.284], [10.37, 1.303, 5.936], [6.772, 5.624, 10.197], [0.126, 2.812, 11.852], [1.483, 3.366, 7.628], [7.697, 9.71, 11.358], [4.255, 10.162, 10.881], [8.522, 4.445, 11.735], [4.536, 4.215, 10.986], [8.346, 4.826, 5.157], [4.671, 10.15, 15.212], [3.095, 4.99, 20.698], [10.094, -0.261, 20.694], [8.344, 1.158, 18.765], [6.594, 7.517, 20.507], [1.346, 3.676, 18.475], [10.137, 3.981, 16.615], [3.087, 7.716, 18.406], [4.842, 6.325, 18.895], [1.343, 1.151, 18.833], [3.062, 1.169, 16.908], [10.095, 3.516, 22.083], [1.386, 8.897, 18.626], [8.343, 2.222, 22.455], [8.34, 3.675, 18.406], [1.345, 0.852, 20.977], [3.146, 3.855, 16.68], [4.844, 7.474, 22.463], [3.095, 3.514, 22.08], [8.128, 9.993, 15.034], [4.846, 0.851, 20.977], [-0.265, 6.507, 16.868], [1.364, 6.346, 18.818], [6.55, 1.149, 16.878], [3.093, 2.263, 20.494], [8.359, -0.208, 17.015], [4.83, 1.143, 18.85], [1.348, 4.662, 22.514], [3.095, -0.264, 20.691], [8.345, 6.108, 20.994], [1.344, 2.222, 22.448], [6.508, 3.874, 16.594], [1.358, 5.189, 17.061], [8.345, 9.918, 22.511], [10.096, 4.992, 20.702], [6.593, 7.727, 18.43], [10.094, 8.771, 22.09], [1.304, -0.137, 17.198], [3.178, 6.341, 16.936], [4.845, 2.221, 22.449], [10.087, 2.267, 20.496], [8.382, 5.245, 16.824], [4.845, 4.661, 22.513], [10.092, 7.78, 18.425], [10.086, 7.518, 20.508], [8.342, 7.475, 22.469], [6.347, 6.443, 16.86], [6.593, 2.265, 20.495], [4.87, 3.643, 18.65], [8.344, 0.855, 20.98], [6.666, 2.549, 18.357], [4.847, 6.103, 20.991], [6.596, 3.514, 22.082], [8.356, 8.886, 18.571], [4.776, 8.859, 18.703], [10.159, 1.183, 16.81], [4.854, -0.184, 17.298], [3.095, 8.77, 22.086], [6.597, 4.99, 20.699], [1.346, 9.917, 22.508], [10.061, 2.574, 18.284], [4.844, 9.917, 22.509], [1.342, 7.475, 22.461], [8.347, 4.663, 22.515], [4.834, 5.064, 17.264], [3.082, 2.53, 18.393], [6.595, 8.769, 22.089], [10.138, 9.155, 16.843], [1.345, 6.104, 20.991], [6.596, -0.263, 20.694], [3.092, 7.515, 20.506], [8.326, 6.37, 18.689], [6.501, 1.757, 14.54], [3.11, 9.081, 16.735], [10.033, 7.887, 14.659], [6.34, 7.903, 14.703], [2.144, 2.437, 14.741], [8.277, 6.11, 15.06], [1.557, 5.645, 14.736], [6.523, 9.129, 16.954]]}, "run_times": ["melt and quench of 2 cells with the learned potential PET-MAD, 64 runs (152 atoms): 2,449 to 5,325 s each on 4 vCPUs (AMD EPYC, Intel Xeon).", "r²SCAN relaxation, 127 runs (152 atoms): 85 to 1,193 s each on 16 vCPUs (AMD EPYC, Intel Xeon).", "HSE06 single point, 4 runs (152 atoms): 328 to 542 s each on 16 vCPUs (AMD EPYC)."]}